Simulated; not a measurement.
{"series": "Defects on Sb's site in GaSb, at a charge of +1, as scatterers of heat", "what_changes": "the guest", "about": "These values are gathered from the members' own records, and the series may have further members that aren't given here. A pair of members is compared in the methods that have both. The methods disagree on it if two put it in opposite orders, each by more than any stated margin, and it's otherwise too close to tell if one is within that margin. Signs are counted likewise. A percentage is null where the mean size is within the margin. Agreement between methods doesn't show that they're right.", "quantities": [{"quantity": "the thermal resistivity that 1e20 defects per cm³ add at 300 K, in m K/kW", "methods_and_checks": ["Each value is from VASP's force constants in that method, our T-matrix for one defect, and phono3py's Boltzmann equation, with our own sum over the three lowest branches. HSE06 and PBEsol take part of their force constants from r²SCAN, so the three aren't independent. Scattering by free carriers is left out, and for dopants that give them the measured added resistivity is typically four times r²SCAN's. For other impurities r²SCAN's is typically off by a factor of 1.6, either way. Both missed our pass mark of 1.5. Defects nearly always lower the conductivity, so the tally of signs says little here."]}, {"quantity": "the fall in the conductivity, as a mean over directions, at 300 K with 1e20 defects per cm³, in per cent", "methods_and_checks": ["Each value is from VASP's force constants in that method, our T-matrix for one defect, and phono3py's Boltzmann equation, with our own sum over the three lowest branches. HSE06 and PBEsol take part of their force constants from r²SCAN, so the three aren't independent. Scattering by free carriers is left out, and for dopants that give them the measured added resistivity is typically four times r²SCAN's. For other impurities r²SCAN's is typically off by a factor of 1.6, either way. Both missed our pass mark of 1.5. Defects nearly always lower the conductivity, so the tally of signs says little here."]}, {"quantity": "the guest's mean stiffness against being moved alone, as a change in per cent from that of the atom that it replaces", "methods_and_checks": ["Each value is from VASP's force constants in that method, our T-matrix for one defect, and phono3py's Boltzmann equation, with our own sum over the three lowest branches. HSE06 and PBEsol take part of their force constants from r²SCAN, so the three aren't independent. Scattering by free carriers is left out, and for dopants that give them the measured added resistivity is typically four times r²SCAN's. For other impurities r²SCAN's is typically off by a factor of 1.6, either way. Both missed our pass mark of 1.5."]}]}